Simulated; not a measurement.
{"formula": "OsTe2", "space_group": "Pa-3", "property": "the band gap in the modified Becke–Johnson potential, a semilocal stand-in for a hybrid", "method": {"name": "the mBJ potential, starting from the crystal as relaxed in r²SCAN", "program": "VASP 6.6.1", "run_in": "mBJ", "in_general": "Tran and Blaha's potential (2009) is made for gaps. It is self-consistent on the ground state's structure and magnetic order, without spin–orbit coupling. In our tests against measured gaps, it erred by 0.2 eV without bias for 29 common s–p semiconductors, where r²SCAN was 0.55 too low. mBJ averaged 0.7 too low for wide-gap insulators, 0.4 for empty d shells and 1.3 for copper(I). Open d shells can be far off. VASP gives the potential and its levels, and our own scripts find the band edges.", "caveats": ["The authors of mBJ fitted its two parameters to the measured band gaps of 23 solids, and this crystal may have been among them."]}, "values": {"band_gap_in_mBJ_in_eV": 0.12, "excess_of_the_least_direct_gap_over_the_band_gap_in_mBJ_in_eV": 0.11}, "structure": {"cell": {"a": 6.441}, "sites": [["Os", "4a", 0, 0, 0], ["Te", "8c", 0.3729, 0.3729, 0.3729]], "relaxed_in": "r²SCAN", "starting_structure": "a measured one from the Crystallography Open Database"}, "notes_on_the_results": {"notes": ["Band gap in mBJ, by VASP, on the structure that r²SCAN gave: 0.12 eV, indirect, from a point near k = (0.36, 0, 0) to Γ. The least direct gap is 0.23 eV, at Γ. Here k is in the reciprocal axes of the conventional cell.", "The potential's strength c, which follows from the cell's mean of |∇ρ|/ρ, is 1.21. Becke and Johnson's own potential has c = 1.", "Band gap in r²SCAN itself, by our DFT code in the ground state: none, or under 0.05 eV, as the valence and conduction bands touch or nearly do. The valence bands' top is at a point near k = (0.36, 0, 0), and the conduction bands' bottom at Γ."]}, "run_times": {"this_calculation": ["VASP, mBJ ground state and band-edge search (12 atoms, 5×5×5 k-mesh): 1.9 min on 16 vCPUs (AMD EPYC)."]}}